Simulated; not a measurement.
{"title": "Selective deposition: binding and first reactions of hexyne [3-hexyne] on bare C54-TiSi₂(001)", "notation": "A star marks what is bound to the surface.", "series": [{"series": "Selective deposition: hexyne [3-hexyne] on each surface", "what_changes": "the surface"}, {"series": "Selective deposition: each inhibitor on bare C54-TiSi₂(001)", "what_changes": "the inhibitor"}], "method": {"slab": "The slab was cut from the bulk crystal, with 4 atomic layers. The lowest 2 are held at the bulk's places. For this record DFT relaxed all but the 48 held atoms of the slab's 96 (Ti₃₂Si₆₄), in a periodic cell of 12.55 by 12.62 Å at 98° (1.57 nm²) that is 27.5 Å high.", "dft": "Plane-wave PAW DFT, with a cutoff of 510 eV (around which the plane waves fade out), a 3×3 mesh of k-points centred on Γ, Gaussian smearing of 0.2 eV and a dipole correction. Each gas is one molecule in a box, at the same cutoff. Structures were converged on r²SCAN+rVV10's own forces, to 0.03 eV/Å unless a doubt says otherwise, by our optimiser, in which a learned potential only chooses the next point. Each energy is then a single point with a search for lower electronic states, magnetic ones included. The values in optB88-vdW, rev-vdW-DF2 and RPBE are such single points on r²SCAN+rVV10's structures, and not those methods' own minima or saddles. RPBE has no dispersion term, so can put a state that dispersion binds, as it does a large adsorbed molecule, far too high.", "search_for_poses": "Poses of the whole molecule were proposed by the learned potential PET-MAD-S 1.6.0 and another learned potential, from 240 starts and by brief heating. DFT relaxed 7 of the lowest. The bound state is the lowest that stayed whole, of those and of the reactions' own starts, and a lower one may exist.", "search_for_reactions": "The sorts of reaction were chosen by rule, from the molecule's groups and the face's sites. Each was searched with the potential PET-MAD (PET-MAD-S 1.6, learned from r²SCAN without spin), with D3(BJ) added, from many docked starts at a few sites of each kind and from the lowest poses, by climbing from half-made bonds and by driving them. DFT followed the likeliest paths of the likeliest sorts, going by their tops and by how firmly their products are held. A product is its own path's, and a lower one may lie at another site. A saddle has a negative curvature in DFT, and was followed down on both sides. No barrier was searched for between the gas, the bound state and a path's own start. A lower path, or another reaction altogether, may exist.", "warnings": "The optimiser's points go through the program's interface for dynamics, which can warn of a trajectory's energy whenever the search jumps to an unrelated structure. A real change of electronic state at a given structure shows against its single point, and is then listed as a doubt.", "states": "All of these are r²SCAN+rVV10's, unless a key names another method. An atom's number is its place in the cell, and a bonded neighbour is any atom within about 1.3 times the sum of the covalent radii, which at a saddle can be a mere contact. Energies count from the surface before the step, with any arriving gas far away. An imaginary wavenumber is from DFT's curvature along a direction that the optimiser's model gave, so its size is a lower limit. Where a molecule has no bound empty level, its LUMO is a state of its box. The dipole is the whole cell's, and is positive where its positive end is on top. Lists of vibrations hold the other atoms still, and so can give a smaller imaginary one. Positions are those of the molecule and the atoms that hold it, with the vacuum along +z."}, "known_errors": ["This method's transition states missed our check against measurements: r²SCAN+rVV10 put 18 of 19, mostly of small molecules on silicon and metals, lower against the gas than experiments do, and was off by 0.38 eV on average (76% of their mean size, or 3.7 decades in a rate at 250 °C), and rev-vdW-DF2 by 0.30 eV (59%). A second check judged r²SCAN+rVV10's mean errors by pass marks that we fixed beforehand. Its measurements are mostly of small molecules, and its desorptions mostly of weakly bound ones, near 200 K. The 55 free-energy barriers to desorption from metals were 22% off, mostly too high, which passes, but is no better than guessing one value for all (rev-vdW-DF2 was 30% off, mostly too low, and misses). Without Au and Ag r²SCAN+rVV10's error is 32%, which would miss. The 31 on bare oxides and graphite were 18% off, which passes (rev-vdW-DF2 was 29% off, and misses). The 20 prefactors of desorption were 1.5 decades off, mostly too high, which only just passes, but is no better than guessing one value for all. The 16 free-energy barriers to a first reaction on metals were 26% off, mostly too low, which misses (rev-vdW-DF2 was 26% off, mostly too low, and misses). The 14 free-energy barriers to a layer's decomposition on metals were 51% off, mostly too high, which misses, and is no better than guessing one value for all (rev-vdW-DF2 was 50% off, and misses). The worst was four times too high, in a perfect layer that left its fragments no free site, and 3 more layers gave no value. The 10 chances that a precursor reacts at a collision were 4.2 decades off, too high in 8, which misses, and is no better than guessing one value for all (rev-vdW-DF2 was 4.0 decades off, too high in 8, and misses). About half of those references are our estimates from the dose that saturates a face, whereas the calculation is for its best site. The 12 chances that H₂ or CH₄ reacts at a collision with a metal were 1.6 decades off, too high in 12, which passes (rev-vdW-DF2 was 1.0 decades off, too high in 10, and passes). The 43 full layers' densities were 27% off, which misses. On metals the outcome was right for 42 of 43 molecules that react on heating, and 18 of 27 that leave whole, which misses. Another 5 of its slowest cases hadn't ended. No rate was checked for a precursor of Mo, Ru or Hf, on a native oxide, or for any precursor on a layer.", "In r²SCAN+rVV10, 39 bound states moved by 0.02 eV on average (1% of the binding), and by 0.2 eV at most. The tops of 34 fastest reactions moved by 0.11 eV (11% of the barrier): four were lower by 0.1 to 0.5 eV, and three were higher, the worst by 0.8 and 1.2 eV. Once a slower reaction's top fell by 0.5 eV, which made it the fastest. Both searches share their potentials and their rules for sites, so they can miss the same path.", "Outside the rates, energies are electronic ones, extrapolated to no smearing, with no zero-point, thermal or entropy terms and no spin–orbit coupling. They hold for this slab and coverage, and the slab's size wasn't varied for this case.", "The face is one ideal slab, without steps, defects or impurities other than any that its description names, and it carries one such molecule in each cell.", "These are calculated steps on ideal slabs, and no forecast of whether or where a film grows, even where the methods agree. A rule that we built on such steps called 22 of 50 published cases of selective deposition rightly (44%), where always saying “no selectivity” gets 25.", "The TiSi₂(001) slab isn't in its lowest form. The values here count from the slab as it was prepared, unless they say otherwise. We didn't test whether a state has taken a lower form."], "doubts": ["Some of these results are doubtful; see the notes after them."], "binding": {"value": {"quantity": "adsorption energy, which is negative where it binds. With its sign turned it's the barrier to desorption, if none lies in the way of adsorption", "eV": {"r²SCAN+rVV10": -3.01, "optB88-vdW": -2.72, "rev-vdW-DF2": -2.8, "RPBE": -1.14}, "agreement": "The slab's 3 methods with dispersion agree on the sign, and span 0.29 eV, or 10% of r²SCAN+rVV10's value. RPBE, without dispersion, has the same sign as r²SCAN+rVV10."}, "relaxed_poses_above_the_lowest_in_r²SCAN+rVV10_eV": "0.00, 0.04, 0.04, 0.09, 0.09, 0.14, 0.27. These are the relaxations' own energies, before any search for a lower magnetic state.", "held_by": "2 bonds between its C and the face's Si and 4 bonds between its C and the face's Ti", "shortest_distances_Å": {"its C to the face's Si": 1.88, "its C to the face's Ti": 2.17}, "its_most_stretched_bond": "C–C, by 22%", "states": {"the surface alone": {"bonded_neighbours_Å": {"Si81": "Si93 2.51, Si58 2.60, Si90 2.72, Si94 2.84, Ti49 2.55, Ti77 2.70, Ti73 2.79, Ti74 2.80", "Si94": "Si82 2.51, Si70 2.60, Si85 2.72, Si81 2.84, Ti50 2.55, Ti74 2.70, Ti78 2.79, Ti77 2.80"}, "bader_charges_e": {"Si81": -0.58, "Si94": -0.58}, "work_function_eV": 3.84, "dipole_e_Å": 0.05}, "the free molecule": {"bonded_neighbours_Å": {"C97": "H105 1.09, H103 1.09, H104 1.09, C98 1.53", "C99": "C100 1.21, C98 1.45", "C100": "C99 1.21, C101 1.45"}, "bader_charges_e": {"C97": 0.06, "C99": -0.21, "C100": -0.21}, "homo_lumo_gap_eV": {"r²SCAN+rVV10": 5.93}}, "the bound molecule": {"bonded_neighbours_Å": {"Si81": "C100 1.88, Ti49 2.55, Ti73 2.63, Ti77 2.76, Ti74 2.96, Si93 2.59, Si90 2.61, Si58 2.71", "Si94": "C99 1.88, Ti50 2.55, Ti78 2.63, Ti74 2.76, Ti77 2.96, Si82 2.60, Si85 2.61, Si70 2.71", "C97": "H103 1.09, H104 1.09, H105 1.09, C98 1.53", "C99": "C100 1.47, C98 1.50, Si94 1.88, Ti74 2.17", "C100": "C99 1.47, C101 1.50, Si81 1.88, Ti77 2.17"}, "bader_charges_e": {"Si81": 0.37, "Si94": 0.37, "C97": 0.04, "C99": -1.03, "C100": -1.03, "sum over the atoms from the gas": -2.09}, "work_function_eV": 3.45, "dipole_e_Å": 0.38}}, "vibrations": {"method": "r²SCAN+rVV10, harmonic, with imaginary wavenumbers written as negative", "moving_atoms": "C6H10Si2", "zero_point_energy_less_the_reactants_eV": -0.01, "wavenumbers_per_cm": [3108, 3106, 3099, 3099, 3025, 3025, 2990, 2989, 2554, 2552, 1539, 1533, 1487, 1481, 1480, 1476, 1398, 1387, 1326, 1323, 1269, 1252, 1248, 1102, 1082, 1081, 1067, 1067, 977, 937, 824, 788, 763, 739, 555, 432, 413, 365, 323, 271, 258, 256, 246, 226, 200, 189, 175, 166, 158, 143, 135, 102, 94, 86]}, "positions_Å": "Ti74 4.05 -0.73 12.40; Ti77 4.92 3.85 12.40; Si81 2.89 1.99 12.54; Si94 6.08 1.14 12.54; C97 3.29 0.18 15.80; C98 4.45 -0.14 14.86; C99 4.67 0.85 13.76; C100 4.30 2.27 13.75; C101 4.52 3.27 14.86; C102 5.68 2.95 15.80; H103 3.50 1.07 16.39; H104 3.12 -0.65 16.49; H105 2.37 0.35 15.24; H106 4.26 -1.18 14.44; H107 5.38 -0.33 15.42; H108 4.71 4.31 14.44; H109 3.59 3.46 15.42; H110 5.47 2.05 16.39; H111 5.85 3.77 16.49; H112 6.60 2.77 15.24"}, "reactions": [{"sort": "scission of one of its C–H bonds", "equation": "hexyne → C₆H₉* + H*, by C–H scission", "reacting_bonds": {"where_the_path's_search_began": "at a C bonded to two C and two H, over one Ti atom", "bonds_to_break": ["C98–H106"], "pairs_that_the_search_drew_together": ["H106–Ti74", "C98–Ti74"]}, "outcome": "One saddle was found on the path.", "values": [{"quantity": "barrier, from the bound molecule to the highest saddle", "eV": {"r²SCAN+rVV10": 0.68, "optB88-vdW": 0.62, "rev-vdW-DF2": 0.62, "RPBE": 0.67}, "agreement": "The slab's 3 methods with dispersion span 0.06 eV, or 9% of r²SCAN+rVV10's value."}, {"quantity": "energy of the highest saddle, from the reactants apart", "eV": {"r²SCAN+rVV10": -2.33, "optB88-vdW": -2.09, "rev-vdW-DF2": -2.19, "RPBE": -0.47}, "agreement": "The slab's 3 methods with dispersion agree on the sign, and span 0.24 eV, or 10% of r²SCAN+rVV10's value. RPBE, without dispersion, has the same sign as r²SCAN+rVV10."}, {"quantity": "reaction energy with all the products on the surface, from the reactants apart", "eV": {"r²SCAN+rVV10": -2.68, "optB88-vdW": -2.45, "rev-vdW-DF2": -2.51, "RPBE": -0.83}, "agreement": "The slab's 3 methods with dispersion agree on the sign, and span 0.23 eV, or 9% of r²SCAN+rVV10's value. RPBE, without dispersion, has the same sign as r²SCAN+rVV10."}], "states": [{"state": "the path's start", "is": "a minimum", "energy_eV": -3.01, "lengths_Å": {"C98–H106": 1.14, "H106–Ti74": 2.09, "C98–Ti74": 2.56}, "bonded_neighbours_Å": {"Ti74": "H106 2.09, C99 2.17, C98 2.56, 8 Si at 2.51 to 2.96", "C98": "H107 1.10, H106 1.14, C99 1.50, C97 1.53, Ti74 2.56", "H106": "C98 1.14, Ti74 2.09"}, "bader_charges_e": {"Ti74": 1.32, "C98": 0.02, "H106": -0.08, "sum over the atoms from the gas": -2.1}, "work_function_eV": 3.45, "dipole_e_Å": 0.37, "other_bonds_since_the_reactants": "Ti74–C99, Ti77–C100, Ti77–C101, Ti77–H108, Si81–C100 and Si94–C99 formed"}, {"state": "the saddle", "is": "a saddle", "energy_eV": -2.33, "lengths_Å": {"C98–H106": 1.76, "H106–Ti74": 1.76, "C98–Ti74": 2.4}, "imaginary_wavenumber_per_cm": 797, "bonded_neighbours_Å": {"Ti74": "H106 1.76, C99 2.31, C98 2.40, 8 Si at 2.56 to 3.02", "C98": "H107 1.09, C99 1.41, C97 1.51, Ti74 2.40", "H106": "Ti74 1.76"}, "bader_charges_e": {"Ti74": 1.37, "C98": -0.1, "H106": -0.3, "sum over the atoms from the gas": -2.35}, "work_function_eV": 3.55, "dipole_e_Å": 0.29, "other_bonds_since_the_reactants": "Ti74–C99, Ti77–C100, Ti77–C101, Ti77–H108, Si81–C100, Si94–C99 and Si94–C100 formed"}, {"state": "the path's end", "is": "a minimum", "energy_eV": -2.68, "lengths_Å": {"C98–H106": 2.64, "H106–Ti74": 1.89, "C98–Ti74": 2.44}, "bonded_neighbours_Å": {"Ti74": "H106 1.89, C99 2.41, C98 2.44, 8 Si at 2.59 to 3.06", "C98": "H107 1.09, C99 1.38, C97 1.50, Ti74 2.44", "H106": "Si88 1.66, Ti74 1.89"}, "bader_charges_e": {"Ti74": 1.37, "C98": -0.17, "H106": -0.66, "sum over the atoms from the gas": -2.68}, "work_function_eV": 3.56, "dipole_e_Å": 0.28, "other_bonds_since_the_reactants": "Ti74–C99, Ti77–C100, Ti77–C101, Ti77–H108, Si81–C100, Si87–Si92, Si88–H106 and Si94–C99 formed"}], "vibrations_at_its_top": {"method": "r²SCAN+rVV10, harmonic, with imaginary wavenumbers written as negative", "moving_atoms": "C6H10Si2", "zero_point_energy_less_the_reactants_eV": -0.15, "wavenumbers_per_cm": [3115, 3105, 3098, 3086, 3072, 3026, 3009, 2988, 2530, 1630, 1548, 1488, 1480, 1475, 1473, 1412, 1395, 1386, 1319, 1283, 1250, 1132, 1102, 1082, 1068, 1063, 1004, 966, 947, 872, 795, 754, 647, 569, 457, 452, 383, 382, 295, 278, 252, 248, 243, 230, 206, 195, 168, 167, 153, 140, 111, 90, 84, -798]}, "positions_Å": {"the saddle": "Ti74 2.30 11.71 12.45; Ti77 3.15 16.34 12.41; Si81 1.09 14.48 12.50; Si94 4.34 13.64 12.57; C97 1.60 12.58 15.80; C98 2.64 12.31 14.74; C99 3.10 13.34 13.89; C100 2.51 14.69 13.73; C101 2.60 15.73 14.82; C102 3.74 15.53 15.82; H103 2.04 13.09 16.66; H104 1.14 11.66 16.15; H105 0.81 13.23 15.40; H106 1.67 11.07 13.96; H107 3.37 11.54 15.00; H108 2.73 16.78 14.38; H109 1.64 15.87 15.33; H110 3.59 14.63 16.40; H111 3.79 16.38 16.50; H112 4.69 15.45 15.30", "the path's end": "Ti74 2.28 11.67 12.50; Ti77 3.14 16.38 12.42; Si81 1.10 14.49 12.51; Si88 0.68 9.58 12.45; Si94 4.37 13.63 12.54; C97 1.68 12.58 15.82; C98 2.75 12.43 14.77; C99 3.13 13.44 13.91; C100 2.50 14.76 13.75; C101 2.54 15.81 14.83; C102 3.64 15.62 15.87; H103 2.11 12.90 16.77; H104 1.16 11.64 16.00; H105 0.95 13.33 15.51; H106 1.20 10.62 13.63; H107 3.40 11.56 14.86; H108 2.69 16.85 14.38; H109 1.56 15.95 15.31; H110 3.46 14.72 16.47; H111 3.68 16.48 16.54; H112 4.61 15.51 15.39"}}], "rates": {"about": "Rates are by transition-state theory, from each named method's energies on r²SCAN+rVV10's structures, with a value for each temperature. The spread is the range of the methods' logarithms. rev-vdW-DF2 and optB88-vdW are close kin, so their agreement shows little. Gases are ideal, with their translation, rigid rotation, symmetry number and spin. Calculated vibrations are r²SCAN+rVV10's harmonic ones, of the whole molecule and of the surface's light atoms that it engages. A small imaginary one counts as real, and any under 50 cm⁻¹ is raised to that. Every site is taken to cover 0.2 nm², to match the calculated one, to ignore its neighbours and to trap each molecule that strikes it while it's empty. Desorption follows from that by detailed balance. “At once” marks a constant over kT/h, about 10¹³ s⁻¹, where this theory fails and no spread is given. A reaction's rate is how fast an unreacted site is converted for good, if that were its only reaction. A product can fall back until its by-product leaves, or until a further step uses it up, which is assumed to take a second. Only the time that a site spends unreacted is counted, so a rate can exceed that step's. An H atom that splits off an arriving molecule on a metal is assumed not to return. The rate includes the wait for a molecule, so it can't exceed the collisions, and methods that all reach that limit may still differ on the barrier. Tunnelling, other conformers and a weakly bound molecule's free gliding are left out, so the spread isn't the whole error. These are single steps on an ideal face, and not rates of growth.", "celsius": [150, 250, 350, 450], "gas_pressure_Pa": 10, "log10_collisions_with_a_site_per_second": [4.5, 4.4, 4.4, 4.3], "the_whole_molecule": {"vibrations": "calculated", "entropy_of_adsorption_J_per_mol_K_at_250_C_and_1_bar": -225, "desorption": {"log10_prefactor_per_second_at_250_C": 20.0, "arrhenius_activation_energy_eV_at_250_C": {"r²SCAN+rVV10": 3.0, "rev-vdW-DF2": 2.8, "optB88-vdW": 2.71}, "log10_rate_constant_per_second": {"r²SCAN+rVV10": [-15.8, -8.9, -4.3, -1.0], "rev-vdW-DF2": [-13.4, -7.0, -2.7, 0.4], "optB88-vdW": [-12.3, -6.1, -2.0, 1.0], "spread": [3.5, 2.8, 2.3, 2.0]}}, "log10_share_of_sites_taken_if_it_did_not_react": {"r²SCAN+rVV10": [0.0, 0.0, 0.0, 0.0], "rev-vdW-DF2": [0.0, 0.0, 0.0, 0.0], "optB88-vdW": [0.0, 0.0, 0.0, 0.0], "spread": [0.0, 0.0, 0.0, 0.0]}}, "reactions": [{"equation": "hexyne → C₆H₉* + H*, by C–H scission", "note": "By r²SCAN+rVV10 at 150 °C its H could return within a second, so its rate holds only if that H is carried off.", "vibrations": "calculated", "over_its_transition_state_from_the_bound_molecule": {"log10_prefactor_per_second_at_250_C": 13.0, "arrhenius_activation_energy_eV_at_250_C": {"r²SCAN+rVV10": 0.57, "rev-vdW-DF2": 0.51, "optB88-vdW": 0.52}, "log10_rate_constant_per_second": {"r²SCAN+rVV10": [6.2, 7.5, 8.4, 9.1], "rev-vdW-DF2": [7.0, 8.1, 8.9, 9.5], "optB88-vdW": [6.9, 8.1, 8.9, 9.5], "spread": [0.8, 0.6, 0.5, 0.4]}}, "log10_reverse_rate_constant_per_second": {"r²SCAN+rVV10": [9.1, 9.9, 10.4, 10.8], "rev-vdW-DF2": [9.4, 10.1, 10.6, 11.0], "optB88-vdW": [9.0, 9.8, 10.3, 10.7], "spread": [0.4, 0.3, 0.3, 0.3]}, "log10_chance_that_a_colliding_molecule_reacts_before_it_leaves": {"r²SCAN+rVV10": [0.0, 0.0, 0.0, 0.0], "rev-vdW-DF2": [0.0, 0.0, 0.0, 0.0], "optB88-vdW": [0.0, 0.0, 0.0, 0.0], "spread": [0.0, 0.0, 0.0, 0.0]}, "log10_rate_per_site_per_second": {"r²SCAN+rVV10": [4.4, 4.4, 4.4, 4.3], "rev-vdW-DF2": [4.4, 4.4, 4.4, 4.3], "optB88-vdW": [4.4, 4.4, 4.4, 4.3], "spread": [0.0, 0.0, 0.0, 0.0]}}]}, "notes_on_the_results": {"doubts": ["This four-layer slab takes a slight (2×1) distortion, which is calculated and not a measured one.", "The bound molecule has a bond far longer than in the gas (C–C, by 22%), so it's only loosely called whole."]}, "run_times": ["placing of the adsorbate's starts, by geometry alone: 4 s on 4 vCPUs (Intel Xeon).", "relaxations with a learned potential, and not DFT, 2 runs (112 atoms): 2 to 50 s each on one shared H100.", "anneals by molecular dynamics, and relaxations with a learned potential, and not DFT, 2 runs (112 atoms): 39 to 54 s each on one shared H100.", "search for poses with the learned potential PET-MAD-S 1.6.0 and D3 (112 atoms): 1,599 s on 16 vCPUs (AMD EPYC).", "r²SCAN+rVV10 relaxation, with the learned potential PET-MAD choosing the steps, 8 runs (96 to 112 atoms): 149 to 804 s each on 16 vCPUs (AMD EPYC, Intel Xeon).", "r²SCAN+rVV10 single point, with a search for lower electronic states, 5 runs (96 to 112 atoms): 641 to 875 s each on 16 vCPUs (AMD EPYC).", "r²SCAN+rVV10 relaxation of a molecule in the DFT code, with the learned potential PET-MAD choosing the steps (16 atoms): 26 s on 8 vCPUs (AMD EPYC).", "r²SCAN+rVV10 single point of a molecule in the DFT code, with a search for lower electronic states (16 atoms): 24 s on 8 vCPUs (AMD EPYC).", "search for the step's paths with the learned potential PET-MAD and D3(BJ) (112 atoms): 2,079 s on 32 vCPUs (AMD EPYC).", "r²SCAN+rVV10 search for saddles and their ends in the DFT code, with the learned potential PET-MAD choosing the steps (112 atoms): 5,441 s on 32 vCPUs (Intel Xeon).", "rev-vdW-DF2 single point of a molecule in the DFT code, with a search for lower electronic states (16 atoms): 23 s on 8 vCPUs (AMD EPYC).", "optB88-vdW single point of a molecule in the DFT code, with a search for lower electronic states (16 atoms): 21 s on 8 vCPUs (AMD EPYC).", "RPBE single point of a molecule in the DFT code, with a search for lower electronic states (16 atoms): 11 s on 8 vCPUs (AMD EPYC).", "rev-vdW-DF2 single point, with a search for lower electronic states, 2 runs (96 to 112 atoms): 279 to 316 s each on 16 vCPUs (AMD EPYC).", "optB88-vdW single point, with a search for lower electronic states, 2 runs (96 to 112 atoms): 262 to 1,940 s each on 16 vCPUs (AMD EPYC, Intel Xeon).", "RPBE single point, with a search for lower electronic states, 2 runs (96 to 112 atoms): 260 to 348 s each on 16 vCPUs (AMD EPYC).", "rev-vdW-DF2 single points on 3 structures in the DFT code, with a search for lower electronic states (112 atoms): 3,699 s on 16 vCPUs (Intel Xeon).", "optB88-vdW single points on 3 structures in the DFT code, with a search for lower electronic states (112 atoms): 3,241 s on 16 vCPUs (Intel Xeon).", "RPBE single points on 3 structures in the DFT code, with a search for lower electronic states (112 atoms): 2,568 s on 16 vCPUs (Intel Xeon).", "r²SCAN+rVV10 force constants by finite differences in the DFT code, 14 runs (96 to 112 atoms): 780 to 4,453 s each on 16 vCPUs (AMD EPYC, Intel Xeon).", "r²SCAN+rVV10 force constants by finite differences in the DFT code (16 atoms): 395 s on 8 vCPUs (AMD EPYC)."]}